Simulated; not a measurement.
{"formula": "BeGeAsP", "space_group": "I2_12_12_1", "property": "orbital make-up of the electronic states", "method": {"name": "r²SCAN, with Löwdin's projections of the states", "program": "our DFT code", "known_error": "In our tests on 61 crystals, our DFT code and VASP agreed within 0.05 eV on a centre and 1 point on a share nine times in ten, but another choice of orbitals often changes a share by 10 to 60% of itself, and typically moves a centre by 0.1 eV, or by 0.3 for an early metal's d and 0.7 for a metal's p."}, "notes": ["Our DFT code projects the states on free atoms' orbitals, made orthogonal by Löwdin's method, and our own script averages over energy, so counts and shares are approximate.", "A shell's centre is the mean energy of the middle 80% of its filled states, over all its element's atoms, and its marks are the means around their 10% and 90% points. Its count includes its share of the bonds, so a formally empty shell has one too.", "Energies are from the valence-band top, and states are counted down to −17 eV. A shell may have gaps between its marks, so its centre is a mean and needn't be a level. Weight in a distant band can pull a mark far out, and the centre too.", "The shares of the highest filled and the lowest empty state are means over any states that are degenerate with them. Those within 0.3 eV can differ, since a flatter band nearby can outweigh that state.", "The rest of the states lies in shells that aren't named, such as most elements' outer s, or in no orbital, as between the atoms."], "structure": {"cell": {"a": 5.284, "b": 5.297, "c": 10.628}, "sites": [["Be", "4c", 0, 0.25, 0.1184], ["Ge", "4c", 0, 0.25, 0.6221], ["As", "4a", 0.2182, 0, 0.25], ["P", "4b", 0.25, 0.4777, 0]], "relaxed_in": "r²SCAN", "starting_structure": "a calculated one from the Open Quantum Materials Database"}, "values": {"filled_shells": {"Ge 4s": {"electrons_per_atom": 1.3, "centre_eV": -9.51, "lower_mark_eV": -13.2, "upper_mark_eV": -5.6}, "Ge 4p": {"electrons_per_atom": 2.4, "centre_eV": null, "lower_mark_eV": null, "upper_mark_eV": -1.8}, "As 4s": {"electrons_per_atom": 1.4, "centre_eV": -11.15, "lower_mark_eV": -13.1, "upper_mark_eV": -6.2}, "As 4p": {"electrons_per_atom": 3.5, "centre_eV": -3.21, "lower_mark_eV": -6.9, "upper_mark_eV": -1.1}, "P 3p": {"electrons_per_atom": 3.6, "centre_eV": -3.48, "lower_mark_eV": -7.0, "upper_mark_eV": -1.4}}, "shares_within_0.3_eV_of_the_valence_band_top_percent": {"As 4p": 43, "P 3p": 34, "Ge 4p": 9, "As 4s": 1, "the rest": 13}, "shares_within_0.3_eV_of_the_conduction_band_bottom_percent": {"Ge 4s": 24, "As 4p": 22, "P 3p": 22, "Ge 4p": 10, "As 4s": 3, "the rest": 18}, "shares_of_the_highest_filled_state_percent": {"As 4p": 50, "P 3p": 30, "Ge 4p": 7, "the rest": 13}, "shares_of_the_lowest_empty_state_percent": {"Ge 4s": 29, "P 3p": 27, "As 4p": 23, "Ge 4p": 5, "As 4s": 1, "the rest": 15}}, "ground_state": {"method": "r²SCAN", "program": "our DFT code", "energy_above_hull_meV_per_atom": 8, "magnetic_order": "none"}, "notes_on_the_results": {"notes": ["Part of Ge 4p lies far down, among the s bands, which pull its lower mark down to −11.3 eV, and can pull its centre too, which comes out at −4.73 eV, so neither is given as a value.", "The remaining notes are on the crystal's structure and ground state.", "At its size, the gap in r²SCAN is typically 20 to 40% too narrow, by our tests, and can be under half the real one."]}, "run_times": {"this_property": ["Our DFT code, r²SCAN single point with density of states (8 atoms, 6×6×6 k-mesh, 12×12×12 k-mesh for the density of states): 15 s on 16 vCPUs (AMD EPYC)."]}}